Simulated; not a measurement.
{"formula": "Ca2Zn2Al", "space_group": "C2/m", "property": "plasma frequency and Fermi velocity", "method": {"name": "r²SCAN", "program": "The DFT code and BoltzTraP2 26.3.1", "known_error": "In our tests on 28 metals, its plasma frequencies missed the measured ones by 13% in the median and were mostly too high, most of all in the magnets Fe and FeSn, at 1.7 and 2.6 times the measured."}, "notes": ["BoltzTraP2 interpolated the bands from 1876 irreducible k-points. The sums over the Fermi surface are at 300 K, without spin–orbit coupling. The plasma frequency is Drude's, unscreened. All electrons are taken to have one mean free path λ, which isn't calculated. Correlations that make electrons heavier are left out."], "caution": "The crystal's structure or ground state is in some doubt; see the notes after the results.", "values": {"plasma_frequency_eV": 3.84, "rms_fermi_velocity_1e5_m_per_s": 4.98, "resistivity_times_mean_free_path_1e-16_ohm_m2": 17.6, "lowest_plasma_frequency_eV": 2.82, "highest_plasma_frequency_eV": 4.87, "resistivity_times_mean_free_path_along_best_axis_1e-16_ohm_m2": 11.1, "resistivity_times_mean_free_path_along_worst_axis_1e-16_ohm_m2": 30.4}, "structure": {"cell": {"a": 11.192, "b": 4.392, "c": 10.812, "beta": 118.38}, "sites": [["Ca", "4i", 0.0023, 0, 0.3311], ["Ca", "4i", 0.1926, 0, 0.1101], ["Zn", "4i", 0.3653, 0, 0.4421], ["Zn", "4i", 0.4958, 0, 0.1175], ["Al", "4i", 0.2741, 0, 0.6344]], "relaxed_in": "r²SCAN", "starting_structure": "a calculated one from the Alexandria database"}, "ground_state": {"method": "r²SCAN", "program": "dft", "energy_above_hull_meV_per_atom": 24, "magnetic_order": "none"}, "notes_on_the_results": {"notes": ["The plasma frequency is 4.87 eV along b, 3.55 at 19° from the normal to the ab plane and 2.82 at 19° from a, with a root mean square of 3.84. On their own k-mesh, these sums have 0.53 states per eV and atom at the Fermi level.", "The resistivity times λ is 11.1 × 10⁻¹⁶ Ω m² along b, 20.9 at 9° from [101] and 30.4 at 6° from [10−1], with a harmonic mean of 17.6.", "The remaining notes are on the crystal's structure and ground state.", "The crystal lies 24 meV per atom above another structure of this formula, one built by analogy with a form of Ca₂Cu₂Ga, in space group Immm."]}, "run_times": {"this_property": ["r²SCAN single point with band energies, 7 runs (10 atoms, 240 k-points): from 14 s (bands at 112 k-points) to 37 s (bands at 1,876 k-points) on 16 vCPUs (AMD EPYC), summing to 2.6 min.", "BoltzTraP2, band interpolation and Boltzmann transport, 4 runs (10 atoms, 6 bands): from 4 s (112 irreducible k-points) to 17 s (1,876 irreducible k-points) on 4 vCPUs (AMD EPYC), summing to 34 s.", "Together these used 44 vCPU-minutes."]}}